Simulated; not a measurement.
{"series": "Planar faults in B2 RuSi", "what_changes": "the fault or slip", "about": "These values are gathered from the members' own records, and the series may have further members that aren't given here. A pair of members is compared in the methods that have both. The methods disagree on it if two put it in opposite orders, each by more than any stated margin, and it's otherwise too close to tell if one is within that margin. Signs are counted likewise. A percentage is null where the mean size is within the margin. Agreement between methods doesn't show that they're right.", "quantities": [{"quantity": "the fault's energy, in mJ/m²", "methods_and_checks": ["r²SCAN relaxed a member in the DFT code, with plane waves and PAW, and any other functional is a single point on that structure, scaled to its own volume but for HSE06 and TASK. This method missed its check against measurements. On 15 faults in eight ordered metals the median error was 41% (57 mJ/m²), 13 were too high, seven of them twofold or more, and only 52 of 75 pairs were in the right order."], "members": [{"member": "antiphase boundary on (1 1 0), with a shift of 1/2[1 -1 1]", "r2SCAN": 262.0, "PBEsol": 337.0, "RPBE": 254.0, "LDA": 331.0}, {"member": "antiphase boundary on (1 1 2), with a shift of 1/2[1 1 -1]", "r2SCAN": 942.0, "PBEsol": 1006.0, "RPBE": 856.0, "LDA": 1010.0}], "agreement": {"margin": 2.0, "all methods": {"on_each_member's_sign": {"agree": 2, "disagree": 0}, "on_each_pair's_order": {"agree": 1, "disagree": 0}}, "PBEsol against r2SCAN": {"on_each_member's_sign": {"agree": 2, "disagree": 0}, "on_each_pair's_order": {"agree": 1, "disagree": 0}, "mean_difference": 69.5, "mean_absolute_difference_as_percent_of_the_mean_size": 11.5, "mean_absolute_difference_in_changes_between_members_as_percent_of_their_mean_size": 1.6}, "RPBE against r2SCAN": {"on_each_member's_sign": {"agree": 2, "disagree": 0}, "on_each_pair's_order": {"agree": 1, "disagree": 0}, "mean_difference": -47.0, "mean_absolute_difference_as_percent_of_the_mean_size": 7.8, "mean_absolute_difference_in_changes_between_members_as_percent_of_their_mean_size": 11.5}, "LDA against r2SCAN": {"on_each_member's_sign": {"agree": 2, "disagree": 0}, "on_each_pair's_order": {"agree": 1, "disagree": 0}, "mean_difference": 68.5, "mean_absolute_difference_as_percent_of_the_mean_size": 11.4, "mean_absolute_difference_in_changes_between_members_as_percent_of_their_mean_size": 0.1}}}]}